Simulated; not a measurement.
{"formula": "CaSi", "space_group": "Cmcm", "property": "relaxed structure and formation energy", "method": {"name": "r²SCAN", "program": "dft", "known_error": "On alloys and other crystals with few anions or none in our tests, it missed measured formation enthalpies by 0.05 eV per atom and volumes by 1.5% on average. Its competing phases and elements may have used any of our builds. Put on one zero, their energies agreed within 0.13 meV per atom in nine of ten, but about one magnetic run in fifty ended in another state."}, "notes": ["A learned potential took the relaxation's first steps, and DFT finished it. No distortion of lower symmetry was looked for, except any that an order of spins or orbitals brings, so the crystal may be unstable against one.", "The hull is built from a list of measured and predicted phases of these elements, in the same method. Most of those were relaxed by a learned potential and then loosely by DFT, which in a few left the potential's cell as it was.", "The states at the Fermi level are averaged over about 0.1 eV.", "A label such as Ca1 counts that element's sites, in the structure's order.", "A crystal with this formula and space group has been made, but this one began from another, predicted structure, and needn't have the same arrangement of atoms.", "The formation energy is relative to fcc Ca and diamond Si."], "values": {"formation_energy_eV_per_atom": -0.587, "energy_above_hull_meV_per_atom": 22, "cohesive_energy_eV_per_atom": 3.96, "band_gap_eV": 0.0, "states_at_fermi_level_per_eV_per_atom": 0.42, "unenhanced_sommerfeld_coefficient_mJ_per_K2_per_mol_of_atoms": 0.98, "density_g_per_cm3": 2.38, "volume_Å3_per_atom": 23.78, "magnetic_order": "none", "dimensions_of_bonding": 3, "is_polar": false, "nearest_neighbours_Å": {"Si–Si": 2.4, "Ca–Si": 3.08}, "neighbours": {"Ca1": "8 Si (4 at 3.08 and 4 at 3.13 Å) and 5 Ca (2 at 3.43, 1 at 3.55 and 2 at 3.75 Å)", "Ca2": "6 Si (4 at 3.11 and 2 at 3.13 Å) and 3 Ca (1 at 3.55 and 2 at 3.75 Å)", "Si": "2 Si at 2.40 and 2.50 Å (109° apart) and 7 Ca (2 at 3.08, 2 at 3.11 and 3 at 3.13 Å)"}, "lowest_mixture_of_other_formulas": [{"formula": "Ca5Si4", "space_group": "C2/m", "share_of_atoms": 0.562, "formation_energy_eV_per_atom": -0.557, "structure_is_from": "Alexandria"}, {"formula": "Ca3Si4", "space_group": "P6_3/m", "share_of_atoms": 0.438, "formation_energy_eV_per_atom": -0.534, "structure_is_from": "the Materials Project"}], "energy_above_that_mixture_meV_per_atom": -40}, "measured": ["Measured on CaSi (orthorhombic, Cmcm): density 2.39 g/cm³ (298 K).", "Measured on CaSi (phase not stated): density 2.39 g/cm³ (orthorhombic)."], "structure": {"cell": {"a": 4.543, "b": 13.058, "c": 6.415}, "sites": [["Ca", "4c", 0, 0.0468, 0.25], ["Ca", "4c", 0, 0.775, 0.25], ["Si", "8f", 0, 0.4094, 0.0629]], "relaxed_in": "r²SCAN", "before_relaxation": {"source": "a calculated one from the Alexandria database", "space_group": "Cmcm", "cell": {"a": 4.546, "b": 13.095, "c": 6.405}, "sites": [["Ca", "4c", 0, 0.0482, 0.25], ["Ca", "4c", 0, 0.7751, 0.25], ["Si", "8f", 0, 0.4092, 0.0618]]}}, "notes_on_the_results": {"notes": ["The crystal lies 22 meV per atom above another structure of this formula, a measured one (COD 1537395) in space group Cmcm too but with its atoms arranged differently. That structure has a formation energy of −0.609 eV per atom and 23.7 Å³ per atom, and is listed with 4 atoms in its primitive cell. On its own mesh of k-points, that structure's gap is zero in r²SCAN.", "No moments survive from a start with parallel spins."]}, "run_times": {"relaxation_and_ground_state": ["The learned potential PET-MAD, first guess at the structure, which DFT may not use (8 atoms): 12 s on 4 vCPUs (AMD EPYC).", "r²SCAN single point, 4 runs (8 atoms): from 8 s (160 k-points, light settings) to 17 s (480 k-points) on 4 vCPUs (Intel Xeon), summing to 54 s.", "r²SCAN relaxation, 2 runs (8 atoms): 8 s (192 k-points, 5 steps) and 16 s (480 k-points, 3 steps) on 16 vCPUs (Intel Xeon).", "r²SCAN single point with band energies (8 atoms, 216 k-points, bands at 214 k-points): 7 s on 16 vCPUs (Intel Xeon).", "Together these used 13 vCPU-minutes."]}}